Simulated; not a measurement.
{"formula": "MnO(PO4)", "space_group": "C2/c", "property": "surface energy and band edges", "of": {"face": "(0 0 1)", "termination": "half a plane of Mn, with O at 0.40 Å beneath it as cut"}, "method": {"name": "r²SCAN+U (U = 1.7 eV on Mn) on a slab, with HSE06 for the band edges that are marked so", "program": "dft"}, "notes": ["The cut leaves half of one plane on each side, and a face that ends in a whole plane can have very different values.", "The cut breaks 12.0 Mn–O (1.86 to 1.89 Å) bonds per nm², for the two new faces together.", "With a U, the d or f electrons at a face may have several states, and no other was sought.", "The slab is bare and stoichiometric. A learned potential (PET-OMat) chose its cut and starting positions, from which r²SCAN+U relaxed it, with its middle held.", "The remaining notes are on the crystal's structure and ground state.", "A non-collinear magnetic order, of which none was calculated, may be lower.", "In our tests on oxides, the gap in r²SCAN with a U missed measured ones by 0.5 eV on average, and was about as often too wide as too narrow.", "r²SCAN+U can choose the wrong magnetic order, or give one to a crystal that really has none."], "caution": "Some of these results are doubtful; see the notes after them.", "structure": {"cell": {"a": 7.088, "b": 7.048, "c": 7.063, "beta": 119.26}, "sites": [["Mn", "4c", 0.25, 0.25, 0], ["P", "4e", 0, 0.1249, 0.25], ["O", "4e", 0, 0.6621, 0.25], ["O", "8f", 0.1052, 0.2627, 0.1598], ["O", "8f", 0.1717, 0.0041, 0.4333]], "relaxed_in": "r²SCAN+U (U = 1.7 eV on Mn)", "starting_structure": "a calculated one from the Open Quantum Materials Database", "slab": {"atoms": 84, "thickness_A": 18.5, "surface_cell": {"a": 4.99, "b": 10.0, "gamma": 90.3}}}, "values": {"surface_energy_J_per_m2": null, "ionisation_energy_eV": null, "electron_affinity_eV": null}, "ground_state": {"method": "r²SCAN+U", "program": "dft", "energy_above_hull_meV_per_atom": 165, "magnetic_order": "antiferromagnetic"}, "notes_on_the_results": {"notes": ["The slab, or the cell that it's set against, may not have kept the crystal's state of spins and orbitals, since the slab has under a quarter of that cell's gap. So its figures are unreliable, and none is given as a value.", "The remaining notes are on the crystal's structure and ground state.", "In its magnetic order, a distortion shifts atoms by up to 0.01 Å, which is averaged out in the structure that is given."], "on_the_method": {"known_error": "None applies, since it gives no value."}}, "run_times": {"this_property": ["The learned potential PET-OMat, first guess at the structure, which DFT may not use (28 atoms): 8 s on 4 vCPUs (Intel Xeon).", "The learned potential PET-OMat, screening and relaxations of candidate slabs, 4 runs: from 3.5 min (at most 96 atoms, 1 face) to 14 min (at most 200 atoms, 7 faces) on 16 vCPUs (AMD EPYC), summing to 29 min.", "r²SCAN+U relaxation in a fixed cell, 6 runs (spin-polarised, cell with vacuum): from 3.6 min (112 atoms, 9 k-points, 9 steps) to 16 min (140 atoms, 12 k-points, 12 steps) on 16 vCPUs, summing to 47 min.", "r²SCAN+U relaxation in a fixed cell (140 atoms, 24 k-points, spin-polarised, cell with vacuum, 24 steps): 54 min on 32 vCPUs (Intel Xeon).", "r²SCAN+U single point, 12 runs (spin-polarised): from 22 s (28 atoms, 108 k-points) to 6.8 min (84 atoms, 18 k-points, cell with vacuum) on 16 vCPUs, summing to 26 min.", "r²SCAN+U single point (140 atoms, 48 k-points, spin-polarised, cell with vacuum): 9.6 min on 32 vCPUs (AMD EPYC).", "r²SCAN+U single point with band energies, 4 runs (spin-polarised): from 8 s (28 atoms, 30 k-points, bands at 1 k-point) to 13 min (168 atoms, 9 k-points, bands at 14 k-points, cell with vacuum) on 16 vCPUs, summing to 18 min.", "HSE06 single point with band energies (28 atoms, 30 k-points, bands at 4 k-points, spin-polarised): 57 s on 16 vCPUs (AMD EPYC).", "HSE06 single point, 3 runs (spin-polarised, cell with vacuum): from 4.0 min (56 atoms, 8 k-points) to 13 min (84 atoms, 9 k-points) on 16 vCPUs, summing to 29 min.", "Together these used 74 vCPU-hours.", "These runs were for 3 cuts of its faces together."]}}